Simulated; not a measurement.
{"formula": "FrKSnO3", "space_group": "C2/c", "property": "electric field gradients and quadrupole couplings", "method": {"name": "r²SCAN", "program": "dft", "known_error": "In our tests on 74 crystals, 83 quadrupole couplings of various elements lay typically 10% from the measured ones, and within 25% four times in five, though small ones can be far off."}, "notes": ["The gradients are for atoms at rest. Vzz is the tensor's principal value of largest size. A coupling is the size of eQVzz/h, for the isotope's tabulated quadrupole moment Q (Stone, IAEA, INDC(NDS)-0833, 2021). A site's number counts its element's sites in the structure's order.", "Spin–orbit coupling is left out, which can move the gradients at and beside Sn. In our tests it moved some heavy elements' by next to nothing, and Bi's in Bi₂Se₃ by over half.", "We haven't compared a gradient at Fr with measurement, so the known error doesn't cover it.", "The remaining notes are on the crystal's structure and ground state.", "Nearly all the compounds of Fr from which the hull is built are copies of like elements' compounds, so a missing competing phase is likelier than usual.", "The gap in r²SCAN is typically 20 to 30% too narrow, by our tests."], "caution": "Some of these results are doubtful; see the notes after them.", "values": {"sites": {"Fr": {"Vzz_1e21_V_per_m2": 27.5, "asymmetry": 0.5}, "K": {"Vzz_1e21_V_per_m2": -1.95, "asymmetry": 0.93, "Vzz_axis": "at 90° to its shortest bond (to O)", "isotope": "39K", "quadrupole_coupling_size_MHz": 2.85, "highest_NQR_line_MHz": 1.62}, "Sn": {"Vzz_1e21_V_per_m2": 9.12, "asymmetry": 0.89}, "O1": {"Vzz_1e21_V_per_m2": 9.67, "asymmetry": 0.28, "isotope": "17O", "quadrupole_coupling_size_MHz": 5.98, "highest_NQR_line_MHz": 1.77}, "O2": {"Vzz_1e21_V_per_m2": 6.82, "asymmetry": 0.64, "isotope": "17O", "quadrupole_coupling_size_MHz": 4.22, "highest_NQR_line_MHz": 1.18}}}, "structure": {"cell": {"a": 6.497, "b": 12.583, "c": 5.913, "beta": 96.19}, "sites": [["Fr", "4e", 0, 0.2394, 0.25], ["K", "4e", 0, 0.9144, 0.25], ["Sn", "4e", 0, 0.5494, 0.25], ["O", "4e", 0, 0.7037, 0.25], ["O", "8f", 0.2004, 0.479, 0.4955]], "relaxed_in": "r²SCAN", "starting_structure": "a guess, made by putting other elements into another crystal's structure, with its cell estimated from like compounds, by learned potentials and a fit to DFT's volumes"}, "ground_state": {"method": "r²SCAN", "program": "dft", "energy_above_hull_meV_per_atom": 0, "magnetic_order": "none"}, "notes_on_the_results": {"notes": ["Where the asymmetry is near 1, Vzz's sign and axis say little."]}, "run_times": {"this_property": ["r²SCAN single point with electric field gradients (12 atoms, 160 k-points): 39 s on 4 vCPUs (Intel Xeon)."]}}